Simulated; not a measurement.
{"formula": "In2AlF9", "space_group": "P321", "property": "band gap", "method": {"name": "HSE06, without phonons or spin–orbit coupling, but for the values that name the coupling", "program": "dft"}, "structure": {"cell": {"a": 5.542, "c": 6.933}, "sites": [["In", "2d", "1/3", "2/3", 0.3164], ["Al", "1a", 0, 0, 0], ["F", "3f", 0.5434, 0, 0.5], ["F", "6g", 0.1501, 0.3089, 0.1491]], "relaxed_in": "r²SCAN", "starting_structure": "a calculated one, made by putting other elements into a structure from the Materials Project or the Crystallography Open Database and relaxing it with the learned potential PET-OMat"}, "values": {"band_gap_eV": 6.99, "gap_type": "indirect", "valence_top_at": "A", "conduction_bottom_at": "Γ", "least_direct_gap_eV": 7.12, "least_direct_gap_at": "Γ", "band_gap_with_spin_orbit_eV": 6.98}, "ground_state": {"method": "r²SCAN", "program": "dft", "energy_above_hull_meV_per_atom": 27, "band_gap_eV": 5.54, "magnetic_order": "none"}, "notes_on_the_results": {"notes": ["The gap with spin–orbit coupling is HSE06's, less the 0.01 eV that the coupling takes from the gap in r²SCAN on this structure."], "on_the_method": {"known_error": "In our tests on 19 halides to which it gave over 6 eV, HSE06 was 2 eV narrower than the measured gap on average."}}, "run_times": {"this_property": ["HSE06 single point with band energies (12 atoms, 36 k-points, bands at 3 k-points): 21 s on 16 vCPUs (AMD EPYC).", "r²SCAN+SOC single point with band energies (12 atoms, 4×4×4 k-mesh, with a search for the band edges over many further k-points): 17 s on 16 vCPUs (AMD EPYC).", "Together these used 10 vCPU-minutes.", "Of these, the runs added for a study of the band edges with spin–orbit coupling (methods run: r²SCAN+SOC) used 4.5 vCPU-minutes.", "A calculation may also rest on runs that weren't added for it."]}}